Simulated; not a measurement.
{"formula": "Fe9Ti3O16", "space_group": "Pnnm", "property": "electric field gradients and quadrupole couplings", "method": {"name": "r²SCAN+U (U = 2.5 eV on Fe and 1.4 eV on Ti)", "program": "dft", "known_error": "In our tests on 74 crystals, none a known magnet or with a U, 83 quadrupole couplings lay typically 10% from the measured ones, but small ones can be far off, and in four salts with nearly degenerate d orbitals Fe's Mössbauer splittings were mostly 1.6 to 3 times too large."}, "notes": ["The gradients are for atoms at rest. Vzz is the tensor's principal value of largest size. A coupling is the size of eQVzz/h, for the isotope's tabulated quadrupole moment Q (Stone, IAEA, INDC(NDS)-0833, 2021). A site's number counts its element's sites in the structure's order.", "The gradients are those of the magnetic state, whose order, uneven filling of the orbitals or slight distortion can give a site a gradient or an asymmetry that the structure's symmetry forbids. Where it makes a site's atoms differ, the largest is given. An NQR line leaves out the hyperfine field of that order, which would split it.", "The remaining notes are on the crystal's structure and ground state.", "In our tests on oxides, the gap in r²SCAN with a U missed measured ones by 0.5 eV on average, and was about as often too wide as too narrow.", "r²SCAN+U can choose the wrong magnetic order, or give one to a crystal that really has none."], "caution": "Some of these results are doubtful; see the notes after them.", "structure": {"cell": {"a": 8.637, "b": 11.988, "c": 5.984}, "sites": [["Fe", "2a", 0, 0, 0], ["Fe", "4g", 0.3692, 0.118, 0], ["Fe", "4g", 0.3631, 0.6288, 0], ["Fe", "8h", 0.2438, 0.8754, 0.2505], ["Ti", "2c", 0, 0.5, 0], ["Ti", "4g", 0.005, 0.2465, 0], ["O", "4g", 0.225, 0.7495, 0], ["O", "4g", 0.2292, 0.2588, 0], ["O", "4g", 0.2331, 0.5023, 0], ["O", "4g", 0.2317, 0.9885, 0], ["O", "8h", -0.0042, 0.6224, 0.2192], ["O", "8h", 0.0074, 0.1378, 0.242]], "relaxed_in": "r²SCAN+U (U = 2.5 eV on Fe and 1.4 eV on Ti)", "starting_structure": "a calculated one from the Materials Project"}, "values": {"sites": {"Fe1": {"Vzz_1e21_V_per_m2": 10.5, "asymmetry": 0.32}, "Fe2": {"Vzz_1e21_V_per_m2": 18.9, "asymmetry": 0.01}, "Fe3": {"Vzz_1e21_V_per_m2": -2.06, "asymmetry": 0.19}, "Fe4": {"Vzz_1e21_V_per_m2": 14.0, "asymmetry": 0.32}, "Ti1": {"Vzz_1e21_V_per_m2": -2.61, "asymmetry": 0.92, "Vzz_axis": "at 43° to its shortest bond (to O)", "isotope": "49Ti", "quadrupole_coupling_size_MHz": 15.6, "highest_NQR_line_MHz": 3.04}, "Ti2": {"Vzz_1e21_V_per_m2": -1.9, "asymmetry": 0.91, "Vzz_axis": "towards a neighbouring O", "isotope": "49Ti", "quadrupole_coupling_size_MHz": 11.3, "highest_NQR_line_MHz": 2.22}, "O1": {"Vzz_1e21_V_per_m2": 2.69, "asymmetry": 0.21, "isotope": "17O", "quadrupole_coupling_size_MHz": 1.67, "highest_NQR_line_MHz": 0.495}, "O2": {"Vzz_1e21_V_per_m2": 1.96, "asymmetry": 0.4, "isotope": "17O", "quadrupole_coupling_size_MHz": 1.21, "highest_NQR_line_MHz": 0.354}, "O3": {"Vzz_1e21_V_per_m2": 2.67, "asymmetry": 0.07, "isotope": "17O", "quadrupole_coupling_size_MHz": 1.65, "highest_NQR_line_MHz": 0.496}, "O4": {"Vzz_1e21_V_per_m2": 2.37, "asymmetry": 0.23, "isotope": "17O", "quadrupole_coupling_size_MHz": 1.47, "highest_NQR_line_MHz": 0.436}, "O5": {"Vzz_1e21_V_per_m2": 2.37, "asymmetry": 0.16, "isotope": "17O", "quadrupole_coupling_size_MHz": 1.47, "highest_NQR_line_MHz": 0.437}, "O6": {"Vzz_1e21_V_per_m2": 2.74, "asymmetry": 0.29, "isotope": "17O", "quadrupole_coupling_size_MHz": 1.7, "highest_NQR_line_MHz": 0.501}}}, "ground_state": {"method": "r²SCAN+U", "program": "dft", "energy_above_hull_meV_per_atom": 13, "magnetic_order": "ferrimagnetic"}, "notes_on_the_results": {"notes": ["Where the asymmetry is near 1, Vzz's sign and axis say little.", "The remaining notes are on the crystal's structure and ground state.", "The lowest calculated mixture of competing phases rests on the fitted energy of Fe, with which that metal's compounds are usually off by 0.1 eV for each of its atoms, and seldom by over 0.3. Alloys and other metal-rich compounds of Fe are left out in r²SCAN+U, and one of them might lower the mixture.", "The electrons with a U may settle in several states, and this is the lowest that a search found in this cell."]}, "run_times": {"this_property": ["r²SCAN+U single point with electric field gradients (56 atoms, 80 k-points, spin-polarised): 3.8 min on 16 vCPUs (Intel Xeon)."]}}